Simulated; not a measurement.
{"formula": "CdSO4·H2O", "space_group": "P2_1/c", "property": "dielectric response", "method": {"name": "r²SCAN perturbation theory, at 0 K", "program": "dft"}, "notes": ["Harmonic stretches of bonds to H lie several per cent above the real ones.", "Any group that turns in the real crystal, and would add to the static permittivity, is held here in one orientation.", "The indices and the reflectance, at normal incidence, hold well below the gap and above the vibrations, and the polarisability is by Clausius and Mossotti's relation. A single permittivity is a mean over directions, and the single index and the reflectance follow from the mean electronic permittivity. The principal indices are listed lowest first, and the birefringence is their spread.", "Tensors have x along a and y in the plane of a and b, and a Born tensor is that of the atom at its site's listed position, with a row for each direction of the field. An element's sites are numbered in the structure's order.", "The listed frequencies are harmonic, at Γ and transverse, with each degenerate set given once. Stability away from Γ wasn't calculated.", "The remaining notes are on the crystal's structure and ground state.", "The gap in r²SCAN is typically 20 to 30% too narrow, by our tests."], "values": {"static_permittivity": 7.01, "electronic_permittivity": 2.68, "ionic_permittivity": 4.34, "refractive_index": 1.64, "principal_refractive_indices": [1.6, 1.647, 1.662], "birefringence": 0.062, "reflectance_below_the_gap": 0.058, "electronic_polarisability_Å3_per_formula_unit": 8.39, "static_permittivity_tensor": [[6.81, 0, -0.35], [0, 6.53, 0], [-0.35, 0, 7.7]], "electronic_permittivity_tensor": [[2.74, 0, 0.07], [0, 2.71, 0], [0.07, 0, 2.59]], "born_charges_e": [{"site": "Cd", "mean": 2.51, "tensor": [[2.58, 0.23, -0.06], [0.23, 2.5, -0.09], [0.24, -0.11, 2.46]]}, {"site": "H1", "mean": 0.68, "tensor": [[0.43, -0.22, 0.05], [-0.32, 1.24, -0.29], [0.05, -0.12, 0.37]]}, {"site": "H2", "mean": 0.67, "tensor": [[1.27, -0.14, 0.33], [-0.13, 0.33, -0.04], [0.16, 0.03, 0.41]]}, {"site": "S", "mean": 3.61, "tensor": [[3.71, -0.34, 0.49], [-0.11, 3.67, 0.04], [-0.3, -0.05, 3.45]]}, {"site": "O1", "mean": -1.62, "tensor": [[-1.53, -0.39, -0.57], [-0.34, -2.02, -0.48], [-0.43, -0.46, -1.31]]}, {"site": "O2", "mean": -1.51, "tensor": [[-1.7, 0.56, 0.15], [0.65, -1.72, -0.38], [0.25, -0.42, -1.11]]}, {"site": "O3", "mean": -1.27, "tensor": [[-1.39, -0.02, 0], [-0.09, -1.27, -0.11], [0.12, -0.05, -1.16]]}, {"site": "O4", "mean": -1.6, "tensor": [[-1.92, 0.48, 0.32], [0.47, -1.56, -0.58], [0.44, -0.56, -1.33]]}, {"site": "O5", "mean": -1.46, "tensor": [[-1.44, -0.27, -0.72], [-0.27, -1.17, -0.49], [-0.54, -0.43, -1.78]]}], "infrared_active_frequencies_cm-1": [68, 83, 95, 98, 111, 118, 122, 145, 146, 155, 177, 194, 203, 239, 244, 267, 275, 283, 293, 323, 333, 411, 414, 505, 517, 579, 581, 600, 601, 633, 641, 678, 683, 873, 877, 929, 936, 981, 986, 1058, 1071, 1089, 1094, 1175, 1177, 1654, 1667, 3234, 3251, 3294, 3303], "permittivity_that_each_adds": [0.67, 0.05, 0.0, 0.69, 0.24, 0.35, 0.01, 0.0, 0.38, 0.11, 0.43, 0.12, 0.11, 0.02, 0.03, 0.12, 0.19, 0.05, 0.0, 0.0, 0.01, 0.0, 0.0, 0.0, 0.01, 0.01, 0.03, 0.02, 0.01, 0.0, 0.07, 0.04, 0.0, 0.02, 0.0, 0.09, 0.0, 0.01, 0.0, 0.13, 0.07, 0.08, 0.0, 0.02, 0.06, 0.01, 0.0, 0.0, 0.03, 0.03, 0.0], "other_optical_frequencies_cm-1": [53, 70, 71, 73, 90, 93, 99, 109, 115, 119, 129, 170, 174, 189, 196, 203, 229, 257, 260, 269, 289, 290, 323, 335, 405, 408, 492, 509, 583, 592, 600, 606, 641, 648, 691, 694, 883, 887, 968, 969, 992, 998, 1040, 1058, 1070, 1110, 1170, 1180, 1657, 1664, 3229, 3241, 3286, 3291], "highest_polar_longitudinal_frequency_cm-1": 3343}, "measured": ["Measured: refractive index 1.624 (powder, at 589 nm, middle principal value, grain immersion in white light).", "Measured: refractive index 1.582 (powder, at 589 nm, least principal value, grain immersion in white light)."], "structure": {"cell": {"a": 7.646, "b": 7.438, "c": 8.168, "beta": 122.5}, "sites": [["Cd", "4e", 0.2162, 0.2389, 0.4547], ["H", "4e", 0.2071, 0.5199, 0.6908], ["H", "4e", 0.4267, 0.0696, 0.3003], ["S", "4e", 0.2562, 0.6185, 0.2425], ["O", "4e", 0.1135, 0.7356, 0.6148], ["O", "4e", 0.1328, -0.0001, 0.7885], ["O", "4e", 0.2771, 0.098, 0.235], ["O", "4e", 0.3302, 0.5142, 0.1349], ["O", "4e", 0.4351, 0.6979, 0.4161]], "relaxed_in": "r²SCAN", "starting_structure": "a calculated one from the Materials Project"}, "ground_state": {"method": "r²SCAN", "program": "dft", "energy_above_hull_meV_per_atom": 0, "magnetic_order": "none"}, "notes_on_the_results": {"notes": ["Of the 4.34 that the ions add to the mean permittivity, 0.69 comes from the vibration at 98 cm⁻¹ (kinetic energy 69% O and 24% Cd), 0.67 from that at 68 cm⁻¹ (75% Cd and 18% O) and 0.43 from that at 177 cm⁻¹ (44% O, 44% Cd and 11% S). The polar vibrations' mean frequency, weighted by what each adds and taken over inverse squares, is 117 cm⁻¹.", "The lowest optical vibration's kinetic energy is 90% Cd, and the highest one's 95% H.", "The structure's symmetry forbids piezoelectricity."], "on_the_method": {"known_error": "In our tests against measurements, in r²SCAN, electronic permittivities of main-group and closed-shell compounds were typically 4% too high (65 crystals), and static ones under 20 were 4% off (85, mostly measured at room temperature), but no tested crystal was molecular or hydrogen-bonded."}}, "run_times": {"this_property": ["r²SCAN DFPT Γ-point phonons, permittivity and Born charges with their ground state (36 atoms, 3×3×3 k-mesh, further k-points of its own for the field's response): 82 s on 16 vCPUs (AMD EPYC)."]}}